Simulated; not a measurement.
{"formula": "Ba2PaO3N", "space_group": "Immm", "property": "effective masses", "method": {"name": "r²SCAN without spin–orbit coupling or phonons, as the bare bands' conductivity masses, averaged over each edge's carriers at 300 K", "program": "The DFT code and BoltzTraP2 26.3.1", "known_error": "We have no test on f bands, whose masses depend strongly on the functional."}, "notes": ["A carrier's mass is the harmonic mean over directions.", "The distance to the next band is the least at one k-point, among the states within 0.1 eV of the edge.", "Values are capped at 50 mₑ. A heavier mass is only rough, and the interpolation's noise can make it far too light.", "In reality an actinide's 5f bands are much changed by spin–orbit coupling and by correlation, which are left out, so the figures for any edge that is made of them are only a rough guide.", "Coordinates of k are in the reciprocal axes of the conventional cell.", "The remaining notes are on the crystal's structure and ground state.", "Few compounds of Pa have been made, so a missing competing phase is likelier than usual.", "Where empty 5f levels set the gap, that in r²SCAN can be far narrower than a hybrid functional's, and we haven't tested it against measurement.", "With spin–orbit coupling a gap in r²SCAN is usually too narrow, so it needn't be nearer the real one than the gap without."], "values": {"electron_mass_mₑ": 0.59, "electron_masses_by_direction_mₑ": {"along a": 0.51, "along b": 0.58, "along c": 0.72}, "electron_density_of_states_mass_mₑ": 0.59, "effective_density_of_conduction_states_at_300_K_per_cm3": 1.1e+19, "conduction_bottom_at": "zone-boundary point k = (0, 0, 1)", "distance_to_the_next_conduction_band_eV": 0.19, "hole_mass_mₑ": 1.0, "hole_masses_by_direction_mₑ": {"along a": 0.36, "along b": 3.9, "along c": "over 50"}, "hole_density_of_states_mass_mₑ": 2.8, "effective_density_of_valence_states_at_300_K_per_cm3": 1.2e+20, "valence_top_at": "zone-boundary point k = (0, 0, 1)", "distance_to_the_next_valence_band_eV": 1.23}, "structure": {"cell": {"a": 4.38, "b": 4.467, "c": 13.599}, "sites": [["Ba", "4i", 0, 0, 0.3526], ["Pa", "2a", 0, 0, 0], ["O", "2d", 0.5, 0, 0.5], ["O", "4i", 0, 0, 0.1635], ["N", "2b", 0, 0.5, 0.5]], "relaxed_in": "r²SCAN", "starting_structure": "a calculated one from the Alexandria database"}, "ground_state": {"method": "r²SCAN", "program": "dft", "energy_above_hull_meV_per_atom": 0, "magnetic_order": "none"}, "notes_on_the_results": {"notes": ["Holes, whose edge lies at the zone-boundary point k = (0, 0, 1): 0.36 mₑ along a, 3.94 along b and 57 along c, with a harmonic mean of 1.00. Their density-of-states mass, with all bands and valleys, is 2.78 mₑ. At the edge's own wavevector, the next band lies 1.35 eV lower. Among the states within 0.1 eV of the edge, that vertical distance falls to about 1.23 eV."]}, "run_times": {"this_property": ["r²SCAN single point with band energies, 3 runs (7 atoms, 64 k-points): from 7 s (bands at 73 k-points) to 14 s (bands at 183 k-points) on 4 vCPUs (Intel Xeon), summing to 31 s.", "r²SCAN single point with band energies, 3 runs (7 atoms, 64 k-points): from 9 s (bands at 320 k-points) to 14 s (bands at 254 k-points) on 16 vCPUs, summing to 34 s.", "BoltzTraP2, band interpolation and Boltzmann transport (7 atoms, 3 bands, 731 irreducible k-points): 36 s on 4 vCPUs (AMD EPYC).", "Together these used 14 vCPU-minutes."]}}